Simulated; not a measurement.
{"material": "amorphous SiO₂/largely crystalline HfO₂ with an oxide layer of 75% Sc and 25% Y", "family": "dipole layers between amorphous silica and largely crystalline hafnia", "design": {"dopant": "Y", "codopant": "Sc", "share": 75}, "added_cations_1e14_per_cm2": {"Sc": 5.44, "Y": 1.81}, "method": "Learned potentials made this structure. NEP89 quenched the two films, and PET-MAD relaxed them, and then, with every mass set to 25 u, melted the middle of the stack at 5000 K, held it at 3200 K for 4.5 ps, cooled it to 1400 K in 9 ps and then to 100 K, and relaxed it. r²SCAN at 500 eV (PAW, Γ point, dipole correction) then relaxed it for up to 12 steps, towards 0.12 eV/Å. Atoms tagged 0 stayed where the potentials put them, and those tagged 2 moved as one body. The undoped stacks' and crystalline oxides' values were calculated beforehand in the DFT code, with the same PAW files. A threshold shift is the vacuum step of a blank, which is the same stack with a layer of HfO₂, less this stack's.", "check_against_measurements": "This method missed its check: for six elements, differences between mean shifts were 0.32 V off, where 0.25 was allowed and predicting no change gives 0.44. That supports a large change's direction, and not its size. The other quantities are unchecked. Measured with Sc alone, in other stacks: −0.05 V for a whole film of its oxide, with fixed charge taken out (Adachi et al., ECS Transactions 11(4), 157, 2007). Measured with Y alone, in other stacks: −0.14 V for 0.1 nm of its oxide, and −0.22 V for 0.7 nm (Zheng et al., IEEE Transactions on Electron Devices, 2022).", "limits": "There is no silicon channel, gate metal or fixed charge, and the layer was put at the interface by hand. The potentials have no explicit long-range electrostatics. PET-MAD's energies favour large dipoles more than r²SCAN's do, so it probably exaggerates differences between layers. The slab's free faces can set its gap. The melt's height is fixed by an assumed volume for each oxide, which the added thickness mostly repeats.", "note": "This is one small glass. Its step scatters from glass to glass by 0.6 to 1.2 V, depending on the layer, so only the mean of many is a prediction. A state's shares are as the DFT code divides it among the atoms, and another division would give other shares.", "zero_of_the_shifts": "The blank only adds HfO₂ to HfO₂, which should shift nothing, yet its vacuum step lies 0.26 ± 0.05 V from that of the stack with no layer, for an unknown cause. So the zero of these shifts is unsure by about that much, and those from the blank were mostly more negative than the measured ones. This layer's mean shift is negative from the blank and positive from the stack with no layer, so the calculation doesn't show which way it moves a threshold.", "threshold_shift_of_all_cells_V": {"mean": -0.136, "standard_error": 0.066, "cells": 128, "mean_from_the_stack_with_no_layer": 0.129}, "r2SCAN": {"vacuum_step_hafnia_less_silica_eV": -1.291, "slab_gap_eV": 3.756, "highest_filled_state_shares": {"O": 0.95, "Si": 0.02, "Hf": 0.0, "Sc": 0.03, "Y": 0.0}, "lowest_empty_state_shares": {"O": 0.4, "Si": 0.0, "Hf": 0.58, "Sc": 0.01, "Y": 0.0}, "threshold_shift_V": -0.486, "largest_force_left_eV_per_angstrom": 0.081, "dopants": {"Sc": {"effective_coordination_number": 4.41, "oxygen_bond_angstrom": 2.046, "share_of_its_oxygens_on_Si": 0.6, "share_of_its_oxygens_on_Hf": 0.44}, "Y": {"effective_coordination_number": 6.08, "oxygen_bond_angstrom": 2.305, "share_of_its_oxygens_on_Si": 0.57, "share_of_its_oxygens_on_Hf": 0.5}}, "Si_O_Si_bridges": 38, "oxygens_on_one_Si": 20, "O_O_bonds": 0}, "structure_from_the_learned_potentials": {"cell_angstrom": [10.5, 10.5, 29.0], "elements": "O O Si O Si Si Si O O O O Si O O O O O O O Si O Si O Si O Si Si O O Si O Si O O O O O Si O O Si O Si Si O O Si O O O O Si Si O O O Si O Si O O O O O O O O Si O Si Si O O O O O Hf O O Hf Hf Hf O O Hf O O O O O Hf O O Hf Hf Hf Hf O O O O O Hf O Hf O O O Hf O O O O O O O Hf Hf Hf Hf Hf O Hf Hf O O O O O O Hf O O Hf O O O Hf O O Hf O O O O O Sc Sc O O O O O O Sc O Sc O Sc Y Sc O O Y", "tags": "10101110010010010110101010010010010000111011101000000100111001110110001011212111111121122221121212111121122121122222111111212111111121111221111111111111111111111111", "positions_angstrom": [[3.345, 1.284, 9.816], [4.858, 1.587, 7.51], [4.957, 6.76, 9.432], [4.294, 5.002, 6.588], [0.619, 4.255, 11.407], [3.446, 4.371, 16.304], [4.232, 5.504, 11.975], [9.667, 4.363, 5.993], [8.791, 8.791, 8.136], [9.99, 4.091, 12.62], [9.619, 6.216, 7.656], [8.195, 3.984, 6.614], [5.887, 5.148, 11.969], [8.882, 0.385, 5.041], [7.023, 5.058, 6.257], [7.969, 2.679, 10.572], [2.601, 3.229, 5.777], [2.933, 8.359, 11.151], [7.494, 0.382, 11.871], [2.325, 1.642, 5.878], [1.61, 2.984, 11.579], [7.65, 1.052, 5.887], [8.103, 8.843, 13.813], [9.894, 7.629, 8.392], [2.654, 0.479, 12.23], [5.708, 5.776, 6.845], [1.197, 8.036, 6.117], [10.239, 4.003, 10.019], [0.794, 8.129, 7.714], [0.125, 5.529, 6.562], [6.083, 7.283, 10.512], [8.999, 10.402, 8.142], [2.305, 1.253, 7.481], [3.811, 4.116, 12.62], [0.942, 1.291, 5.135], [7.701, 0.554, 7.439], [5.988, 5.991, 8.433], [3.509, 1.893, 8.387], [7.881, 6.675, 12.468], [6.103, 7.156, 14.524], [4.65, 7.866, 14.021], [0.524, 9.231, 5.264], [7.682, 7.293, 13.928], [2.051, 9.462, 11.939], [4.061, 6.75, 12.998], [8.339, 3.732, 8.21], [9.926, 2.58, 13.237], [3.242, 3.494, 8.397], [4.696, 9.592, 6.953], [5.389, 7.23, 6.184], [7.774, 2.646, 5.834], [4.857, 0.524, 6.252], [4.173, 8.086, 6.861], [7.927, 5.296, 10.268], [3.883, 7.493, 8.355], [3.593, 0.827, 5.268], [8.634, 3.935, 9.776], [1.286, 1.725, 17.556], [7.005, 6.13, 11.257], [1.544, 5.079, 7.222], [6.196, 0.616, 5.354], [9.856, 1.527, 11.954], [8.698, 2.29, 14.279], [10.278, 7.359, 9.902], [0.556, 6.672, 5.496], [9.135, 0.517, 9.639], [4.127, 3.471, 15.131], [10.387, 0.167, 5.621], [2.803, 8.039, 6.0], [2.924, 4.26, 6.992], [8.543, 1.205, 11.005], [10.269, 0.291, 7.232], [3.194, 7.91, 19.337], [8.486, 0.909, 21.182], [6.109, 4.557, 22.135], [7.575, 4.509, 17.578], [1.834, 6.303, 23.112], [5.055, 6.29, 20.69], [3.082, 1.008, 19.287], [3.542, 7.661, 17.359], [8.784, 4.668, 19.159], [3.322, 1.124, 17.105], [2.901, 4.636, 19.556], [8.522, 8.204, 21.098], [9.52, 1.054, 22.89], [7.973, 2.792, 19.64], [6.791, 4.422, 15.095], [6.108, 1.056, 22.142], [8.306, 2.804, 23.236], [3.164, 8.055, 23.073], [6.997, 6.309, 21.517], [8.874, 1.764, 17.254], [2.003, 4.856, 15.709], [1.835, 9.8, 23.115], [4.093, 8.042, 21.213], [6.998, 2.805, 21.517], [1.869, 2.832, 19.246], [8.304, 6.299, 23.232], [7.694, 6.4, 19.532], [2.464, 9.556, 17.419], [0.586, 8.008, 19.82], [7.282, 10.304, 15.67], [9.521, 4.555, 22.877], [7.562, 9.997, 19.28], [8.141, 3.289, 16.043], [3.16, 1.052, 23.063], [0.083, 2.796, 22.173], [4.368, 5.682, 16.77], [6.998, 9.806, 21.52], [8.478, 4.661, 21.18], [2.546, 6.367, 21.287], [8.303, 9.8, 23.242], [0.082, 6.302, 22.176], [0.082, 9.8, 22.185], [6.107, 8.056, 22.144], [0.795, 4.55, 23.949], [4.097, 4.548, 21.229], [4.094, 1.037, 21.206], [9.112, 8.053, 19.089], [1.449, 6.154, 19.519], [6.578, 9.78, 17.458], [10.064, 9.815, 18.501], [9.52, 8.055, 22.885], [0.398, 5.9, 16.304], [3.162, 4.556, 23.061], [0.348, 4.253, 19.41], [1.558, 8.881, 13.343], [2.534, 9.796, 21.196], [9.93, 6.266, 18.21], [5.067, 2.798, 20.651], [6.669, 0.055, 13.67], [5.063, 9.792, 20.653], [0.794, 1.055, 23.959], [9.113, 1.052, 19.189], [5.183, 9.267, 13.428], [1.901, 6.453, 17.621], [5.196, 0.644, 17.365], [1.834, 2.802, 23.11], [0.793, 8.049, 23.957], [8.121, 8.232, 17.291], [1.507, 9.879, 19.311], [0.505, 1.215, 19.899], [5.499, 8.092, 17.464], [2.592, 2.732, 21.233], [3.269, 3.206, 17.487], [0.425, 7.766, 15.692], [1.723, 9.362, 15.177], [1.715, 7.165, 10.234], [3.909, 5.909, 10.387], [9.89, 4.102, 16.098], [10.457, 10.34, 15.483], [1.412, 5.634, 11.404], [5.591, 1.729, 13.648], [3.633, 8.114, 15.278], [9.148, 8.884, 15.612], [8.517, 6.685, 15.169], [5.595, 3.667, 13.749], [0.76, 2.33, 14.116], [1.546, 1.195, 10.626], [6.662, 6.25, 16.641], [0.174, 1.691, 15.969], [2.678, 0.775, 15.27], [0.931, 9.849, 10.816], [2.876, 2.217, 13.48]]}, "structure_after_r2SCAN": {"cell_angstrom": [10.5, 10.5, 29.0], "elements": "O O Si O Si Si Si O O O O Si O O O O O O O Si O Si O Si O Si Si O O Si O Si O O O O O Si O O Si O Si Si O O Si O O O O Si Si O O O Si O Si O O O O O O O O Si O Si Si O O O O O Hf O O Hf Hf Hf O O Hf O O O O O Hf O O Hf Hf Hf Hf O O O O O Hf O Hf O O O Hf O O O O O O O Hf Hf Hf Hf Hf O Hf Hf O O O O O O Hf O O Hf O O O Hf O O Hf O O O O O Sc Sc O O O O O O Sc O Sc O Sc Y Sc O O Y", "tags": "10101110010010010110101010010010010000111011101000000100111001110110001011212111111121122221121212111121122121122222111111212111111121111221111111111111111111111111", "positions_angstrom": [[3.327, 1.255, 9.803], [4.858, 1.587, 7.51], [4.974, 6.789, 9.443], [4.294, 5.002, 6.588], [0.74, 4.305, 11.315], [3.746, 4.45, 16.359], [4.374, 5.542, 11.994], [9.667, 4.363, 5.993], [8.791, 8.791, 8.136], [10.132, 4.107, 12.552], [9.619, 6.216, 7.656], [8.195, 3.984, 6.614], [6.034, 5.221, 12.004], [8.882, 0.385, 5.041], [7.023, 5.058, 6.257], [8.104, 2.709, 10.59], [2.601, 3.229, 5.777], [3.337, 8.411, 11.066], [7.601, 0.431, 11.866], [2.325, 1.642, 5.878], [1.726, 3.019, 11.486], [7.65, 1.052, 5.887], [8.247, 8.934, 13.734], [9.894, 7.629, 8.392], [2.842, 0.553, 12.217], [5.708, 5.776, 6.845], [1.197, 8.036, 6.117], [10.326, 4.042, 9.951], [0.794, 8.129, 7.714], [0.125, 5.529, 6.562], [6.16, 7.325, 10.474], [8.999, 10.402, 8.142], [2.305, 1.253, 7.481], [3.973, 4.151, 12.649], [0.942, 1.291, 5.135], [7.701, 0.554, 7.439], [5.988, 5.991, 8.433], [3.509, 1.893, 8.387], [8.012, 6.767, 12.397], [6.256, 7.231, 14.478], [4.778, 7.91, 14.021], [0.524, 9.231, 5.264], [7.815, 7.387, 13.854], [2.517, 9.464, 11.966], [4.173, 6.763, 13.045], [8.339, 3.732, 8.21], [10.111, 2.617, 13.201], [3.242, 3.494, 8.397], [4.696, 9.592, 6.953], [5.389, 7.23, 6.184], [7.774, 2.646, 5.834], [4.857, 0.524, 6.252], [4.173, 8.086, 6.861], [8.01, 5.325, 10.247], [3.883, 7.493, 8.355], [3.593, 0.827, 5.268], [8.716, 3.968, 9.752], [1.566, 1.902, 17.496], [7.106, 6.199, 11.213], [1.544, 5.079, 7.222], [6.196, 0.616, 5.354], [10.005, 1.516, 11.939], [8.917, 2.37, 14.285], [10.222, 7.421, 9.918], [0.556, 6.672, 5.496], [9.232, 0.508, 9.642], [4.374, 3.535, 15.168], [10.387, 0.167, 5.621], [2.803, 8.039, 6.0], [2.924, 4.26, 6.992], [8.658, 1.232, 11.0], [10.269, 0.291, 7.232], [3.48, 8.178, 19.349], [8.781, 1.07, 21.166], [6.402, 4.725, 22.12], [7.844, 4.635, 17.566], [2.127, 6.471, 23.096], [5.342, 6.46, 20.674], [3.358, 1.129, 19.261], [3.841, 7.779, 17.403], [9.051, 4.822, 19.14], [3.588, 1.232, 17.08], [3.164, 4.793, 19.555], [8.812, 8.356, 21.088], [9.812, 1.222, 22.874], [8.265, 2.944, 19.635], [7.013, 4.498, 15.095], [6.4, 1.224, 22.127], [8.598, 2.972, 23.221], [3.457, 8.223, 23.058], [7.29, 6.477, 21.501], [9.125, 1.863, 17.235], [2.289, 4.926, 15.806], [2.127, 9.968, 23.1], [4.389, 8.219, 21.216], [7.291, 2.974, 21.502], [2.158, 2.956, 19.228], [8.596, 6.467, 23.217], [7.971, 6.553, 19.518], [2.716, 9.671, 17.391], [0.864, 8.126, 19.838], [7.465, 10.376, 15.616], [9.814, 4.723, 22.861], [7.86, 10.126, 19.27], [8.395, 3.409, 16.038], [3.453, 1.221, 23.047], [0.376, 2.965, 22.158], [4.649, 5.773, 16.81], [7.291, 9.975, 21.505], [8.77, 4.822, 21.167], [2.845, 6.54, 21.274], [8.596, 9.969, 23.227], [0.375, 6.47, 22.161], [0.374, 9.968, 22.17], [6.4, 8.224, 22.128], [1.087, 4.718, 23.934], [4.387, 4.716, 21.214], [4.386, 1.206, 21.194], [9.406, 8.206, 19.077], [1.695, 6.255, 19.547], [6.867, 9.886, 17.448], [10.384, 9.956, 18.53], [9.812, 8.223, 22.87], [0.698, 5.994, 16.345], [3.455, 4.724, 23.046], [0.617, 4.381, 19.384], [2.129, 8.842, 13.382], [2.836, 9.966, 21.205], [10.203, 6.405, 18.212], [5.363, 2.968, 20.629], [6.779, 0.096, 13.658], [5.362, 9.966, 20.647], [1.087, 1.223, 23.943], [9.411, 1.187, 19.18], [5.273, 9.326, 13.417], [2.172, 6.619, 17.666], [5.45, 0.713, 17.35], [2.126, 2.97, 23.094], [1.086, 8.217, 23.942], [8.443, 8.39, 17.264], [1.826, 9.975, 19.317], [0.803, 1.381, 19.874], [5.801, 8.199, 17.471], [2.894, 2.887, 21.219], [3.616, 3.299, 17.551], [0.645, 7.813, 15.634], [1.987, 9.424, 15.211], [1.624, 7.477, 10.41], [4.04, 5.868, 10.419], [10.135, 4.237, 16.082], [10.699, 10.389, 15.437], [1.468, 5.723, 11.333], [5.748, 1.795, 13.639], [3.861, 8.157, 15.351], [9.364, 8.935, 15.512], [8.656, 6.814, 15.105], [5.806, 3.743, 13.754], [0.956, 2.37, 14.066], [1.594, 1.138, 10.705], [6.91, 6.353, 16.604], [0.4, 1.747, 15.949], [2.924, 0.848, 15.253], [1.209, 9.622, 10.946], [3.083, 2.289, 13.481]]}, "run_times": ["melt and quench of 2 cells with the learned potential PET-MAD, 64 runs (164 atoms): 3,015 to 5,520 s each on 4 vCPUs (AMD EPYC, Intel Xeon).", "r²SCAN relaxation, 128 runs (164 atoms): 101 to 997 s each on 16 vCPUs (AMD EPYC, Intel Xeon).", "HSE06 single point, 4 runs (164 atoms): 421 to 898 s each on 16 vCPUs (AMD EPYC, Intel Xeon)."]}